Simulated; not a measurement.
{"formula": "C16H20S2Si2", "space_group": "P2_1/c", "property": "refractive index and optical absorption", "method": {"name": "r²SCAN+rVV10 by independent particles, moved to HSE06's gap, without excitons, local fields, phonons or spin–orbit coupling", "program": "dft", "known_error": "In our tests on three crystals of molecules or rare-gas atoms the refractive index was 6 to 9% too high, partly because their relaxed cells are denser than the measured ones."}, "notes": ["Local fields, which are strong in a molecule or a molecular ion, would lower the index most along its bonds, and can halve the birefringence.", "The onsets rest on HSE06's gap, which is too narrow in such crystals, and leave out excitons, which lower a real edge and so take back much of that error, or reverse it. In our two tests, that gap lay 0.3 and 0.4 eV above the measured edge of absorption.", "The remaining notes are on the crystal's structure and ground state.", "In a crystal of molecules, the gap in r²SCAN+rVV10 was typically 35 to 45% narrower than by G₀W₀ in our tests."], "structure": {"cell": {"a": 15.311, "b": 5.495, "c": 10.601, "beta": 108.67}, "sites": [["Si", "4e", 0.1726, 0.0587, 0.1925], ["C", "4e", 0.093, 0.2213, 0.0454], ["C", "4e", 0.1079, 0.6555, 0.767], ["C", "4e", 0.2401, 0.2164, 0.8173], ["C", "4e", 0.2555, 0.6144, 0.6359], ["C", "4e", 0.316, 0.711, 0.6017], ["C", "4e", 0.3857, 0.6791, 0.0632], ["C", "4e", 0.4219, 0.7435, 0.4662], ["C", "4e", 0.4913, 0.5985, 0.9556], ["H", "4e", 0.0348, 0.2007, 0.57], ["H", "4e", 0.0498, 0.56, 0.7833], ["H", "4e", 0.0652, 0.1001, 0.9604], ["H", "4e", 0.081, 0.6899, 0.2014], ["H", "4e", 0.1294, 0.13, 0.5151], ["H", "4e", 0.1521, 0.7246, 0.8629], ["H", "4e", 0.1978, 0.1282, 0.8696], ["H", "4e", 0.2664, 0.0742, 0.767], ["H", "4e", 0.2981, 0.1966, 0.3918], ["H", "4e", 0.3983, 0.581, 0.4081], ["S", "4e", 0.438, 0.0891, 0.642]], "relaxed_in": "r²SCAN+rVV10", "starting_structure": "a measured one from the Crystallography Open Database"}, "values": {"refractive_index_at_long_wavelengths": 1.9, "electronic_permittivity": 3.67, "refractive_index_at_589_nm": 2.05, "refractive_index_at_589_nm_by_polarisation": {"at 42° from c": 1.69, "along b": 1.92, "at 23° from a": 2.54}, "birefringence_at_long_wavelengths": 0.573, "birefringence_at_589_nm": 0.845, "abbe_number": 5.5, "onset_of_direct_absorption_at_1_per_μm_eV": 3.0, "onset_above_band_gap_eV": 0.01, "onset_of_direct_absorption_at_10_per_μm_eV": 3.02, "direct_absorption_at_589_nm_per_μm": 0, "efficiency_of_an_ideal_solar_cell_0.5_μm_thick_by_direct_absorption_percent": 3.5}, "ground_state": {"method": "r²SCAN+rVV10", "program": "dft", "energy_above_hull_meV_per_atom": 228, "magnetic_order": "none"}, "notes_on_the_results": {"notes": ["Every transition is moved up by 0.57 eV, which makes the least direct gap 3.00 eV, as in HSE06. That is also its band gap, to within 0.02 eV.", "The transition across r²SCAN+rVV10's least direct gap, at Γ, is allowed: its Kane energy 2|p|²/m is 2.32 eV, as a mean over polarisations.", "Some polarisation reaches 1 per μm at 3.00 eV, and at 3.23 eV all of them do, a spread of 0.23 eV. The first polarisation lies at 31° from a and the last at 41° from c, 82° apart.", "Up to 10 eV, the mean ε₂, smoothed by 0.1 eV, has 5 peaks, of which the lowest in energy and the most prominent are 10 at 3.3 eV, 1.8 at 4.0 eV, 3.6 at 6.2 eV and 3.6 at 6.7 eV.", "The mean indices, the absorption, its onsets and the efficiency are from n and k averaged over the three principal polarisations, whose permittivities are the eigenvalues of the complex tensor. The electronic permittivity is the mean of those eigenvalues in the static limit, and so needn't be the mean index squared.", "Sunlight (AM1.5G) offers 1.9 mA/cm² above the band gap of 2.99 eV, of which a film 500 nm thick on a mirror, with no reflection at its front, absorbs 1.4. With only the radiative loss of a perfect absorber with that gap, a film's efficiency would be 3.5%.", "At photon energies where a polarisation has a negative ε₁ and an ε₂ under 0.05, it reflects light and hardly absorbs it, so its k counts as zero in the absorption, the onsets and the efficiency. That holds for a uniform film, and for these smeared lines, which have no far tails. Lines with tails could absorb much of that light, and so could a film of very fine grains, unless all three ε₁ are negative. Counting that k would raise the efficiency from 3.5 to 4.6%.", "The remaining notes are on the crystal's structure and ground state.", "Its volume ends 7% smaller than in the measured structure from which it began. The calculation leaves out thermal and zero-point expansion."]}, "run_times": {"this_property": ["HSE06 single point with band energies (80 atoms, 12 k-points, bands at 7 k-points): 31 s on 32 vCPUs (Intel Xeon).", "r²SCAN+rVV10 single point with independent-particle optics (80 atoms, 24 k-points, 12-point k-mesh for the optics, 303 bands, k·p interpolation between the k-points): 1.9 min on 16 vCPUs (Intel Xeon).", "r²SCAN+rVV10 single point with independent-particle optics (80 atoms, 24 k-points, 1 k-point for the optics, 105 empty bands): 24 s on 16 vCPUs (AMD EPYC).", "Together these used 53 vCPU-minutes."]}}